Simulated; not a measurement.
{"material": "Rh₂Si on AlGaAs₂(001)", "family": "semiconductors under one contact", "design": {"semiconductor": "AlGaAs2", "face": "(001)", "contact": "Rh2Si"}, "name": "Rh₂Si on AlGaAs₂(001)", "semiconductor": "AlGaAs2", "semiconductor_face": "(001)", "contact": "Rh2Si", "contact_structure": "Co₂Si type", "contact_space_group": "Pnma", "spin": "none, so any magnetic order is left out", "terminating_element": null, "segregated_element": null, "method": "Periodic cells of alternating semiconductor and contact, each with two interfaces and its own orientation of the contact, which takes the strain. The learned potential PET-MAD chose each cell's endings and arrangement. Our DFT code then relaxed all but the semiconductor's middle in r²SCAN (PAW, 480 eV). A barrier joins r²SCAN's Fermi level to the bulk's HSE06 band edges through the electrostatic potential in that middle, with spin–orbit coupling in the valence edge. It and the interface energy are means of the cell's two interfaces. The interface energy is against the bulk semiconductor and the strained contact, whose strain energy is the learned potential's, at the chemical potentials given, which are in the middle of any range that is left free, and against the pure element for any added atoms. That with no reservoir has each cell at the potentials that favour it least, of those that the two crystals allow with the difference between the two mixed elements held as given. A relaxation has settled once its forces are under 0.12 eV/Å and the next step promises under 0.03 eV, or once they are under 0.35 eV/Å and two steps have gained under 0.03 eV.", "check_against_measurements": {"summary": "The calculated electron barriers were compared with 84 published values, for cleanly laid metals and a few silicides on 16 semiconductors, and their difference between two semiconductors under one contact was 0.42 eV off (root mean square), or 0.38 eV without two partly finished cases. Diamond, SiC, GaN and ZnO were then set aside, as their barriers had been 0.6 to 1.2 eV off in separate checks of changing the contact, and on the other eleven it was 0.30 eV off, against 0.58 eV for predicting none, with barriers that were 0.16 eV too low on average, and nearly 0.4 eV on ZnS, ZnTe and CdTe. The difference between two contacts on one III–V crystal was worse than predicting none, and so was that between two nitrides or other such compounds on Si or Ge. On Ge, counting a later comparison, six of the seven contacts that were calculated under 0.35 eV measure 0.49 to 0.60. The ordered alloys, InAs, GaSb, AlSb, AlP, BP, BAs, BeTe, CdSe, the polar faces of CdS, compound contacts on any of these but Si and Ge, hole barriers, interface energies and the effect of changing the face are unchecked.", "properties": {"electron barrier": {"bar": "missed, with an error in a change of 0.42 eV, against a bar of 0.40 and 1.50 for predicting no change, once two partly finished cases are counted", "least_change_taken_as_resolved": "0.45 eV"}}, "failed": {"a barrier's change between two contacts on one III–V crystal": "an error in a change of 0.22 eV, against a bar of 0.40 and 0.17 for predicting no change", "a barrier's change between two nitrides or other such compounds on Si or Ge": "an error in a change of 0.36 eV, against a bar of 0.40 and 0.26 for predicting no change"}}, "notes": ["with one cell, the barrier is that of the arrangement found, and another search could give a different one", "arsenic's chemical potential is against its layers as r²SCAN relaxed them, which lie much further apart than in grey arsenic", "every interface is clean and at 0 K; the search lets the outer 3 to 4 Å of each crystal mix, which for a reactive metal can take up most or all of the contact, as that may be only 11 Å thick", "the search is short and can miss the lowest arrangement, and the barriers have no image lowering or band bending", "the k-mesh is shifted to leave out the zone's centre, so states at a band's very edge aren't sampled; a negative barrier means that the Fermi level lies in the band, and its size is rough", "VASP supplied the band edges' small steps from the k-mesh to the true extrema, and the spin–orbit shift", "the two mixed elements' chemical potentials differ as the energies of formation of AlAs and GaAs do, or as nearly as the contact allows", "AlGaAs₂ is an ordered crystal, which stands for the alloy with equal parts", "a parent compound's calculated gap is 0.2 to 0.4 eV too narrow, so this crystal's is probably narrower than the real alloy's"], "caution": "Some of these results are doubtful; see the notes after them.", "electron_barrier_eV": 0.75, "hole_barrier_eV": 0.99, "hse06_band_gap_eV": 1.74, "interface_energy_J_per_m2": 1.01, "interface_energy_with_no_reservoir_J_per_m2": 1.3, "values_are": "means over the cells", "cells_without_a_result": 0, "barrier_standard_error_eV": 0.14, "barrier_standard_error_is": "from the 0.14 eV by which such a contact's cells usually scatter", "chemical_potentials_against_the_elements_eV": {"Al": -0.79, "Ga": -0.45, "As": -0.45, "Rh": -0.56, "Si": -1.12}, "cells": [{"contact_face": "(001)", "contact_strains_percent": [4.1, -3.5], "area_angstrom2": 64.5, "formula": "Al20As32Ga16Rh49Si24", "electron_barrier_eV": 0.75, "hole_barrier_eV": 0.99, "interface_energy_J_per_m2": 1.01, "depth_of_the_deepest_atom_whose_bonding_differs_from_the_bulks_angstrom": 4.4, "k_mesh": [6, 2, 1], "largest_force_eV_per_angstrom": 0.089, "relaxation_settled": true, "thickest_mixed_layer_angstrom": 0.9, "contact_atoms": 73, "contact_atoms_over_3.6_angstrom_from_the_semiconductors": 44, "structure_from_the_learned_potential": {"lattice_angstrom": [[4.015, 4.015, 0.0], [-8.029, 8.029, 0.0], [4.409, -0.806, 38.398]], "species": ["Rh", "Rh", "Rh", "Si", "Si", "Si", "Rh", "Rh", "Rh", "Si", "Rh", "Rh", "Si", "Si", "Rh", "Rh", "Rh", "Al", "Al", "Al", "Rh", "Al", "Rh", "As", "As", "As", "As", "Ga", "Ga", "Ga", "Ga", "As", "As", "As", "As", "Al", "Al", "Al", "Al", "As", "As", "As", "As", "Ga", "Ga", "Ga", "Ga", "As", "As", "As", "As", "Al", "Al", "Al", "Al", "As", "As", "As", "As", "Ga", "Ga", "Ga", "Ga", "As", "As", "As", "As", "Al", "Al", "Al", "Al", "As", "As", "As", "As", "Ga", "Ga", "Ga", "Ga", "As", "As", "As", "As", "Al", "Rh", "Al", "Al", "Al", "Rh", "Rh", "Rh", "Si", "Rh", "Si", "Si", "Rh", "Rh", "Rh", "Rh", "Si", "Si", "Si", "Rh", "Rh", "Rh", "Rh", "Rh", "Rh", "Si", "Si", "Si", "Rh", "Rh", "Rh", "Rh", "Rh", "Rh", "Si", "Si", "Si", "Rh", "Rh", "Rh", "Rh", "Rh", "Rh", "Si", "Si", "Si", "Rh", "Rh", "Rh", "Rh", "Rh", "Rh", "Si", "Si", "Si", "Rh", "Rh", "Rh"], "cartesian_positions_angstrom": [[-5.03, 6.94, -13.718], [-2.327, 4.254, -13.651], [0.304, 1.613, -13.586], [1.967, 5.902, -13.234], [-7.398, 7.334, -13.164], [-4.664, 4.542, -13.165], [-5.018, 9.742, -12.874], [-2.286, 6.892, -12.859], [0.317, 4.29, -12.797], [-4.194, 7.796, -11.781], [-2.46, 9.47, -11.754], [0.291, 6.78, -11.646], [1.21, 2.583, -11.545], [-1.478, 4.976, -11.494], [2.724, 4.452, -11.357], [-6.527, 8.256, -11.05], [-3.731, 5.53, -10.895], [-4.375, 10.439, -10.429], [-1.668, 7.532, -10.332], [-1.879, 2.657, -10.112], [0.136, 3.898, -9.846], [-5.726, 6.38, -9.544], [-3.925, 8.083, -9.525], [0.123, 1.347, -9.382], [0.05, 6.338, -8.881], [-3.342, 5.861, -8.459], [-3.6, 10.063, -8.045], [-0.092, 4.067, -7.392], [-0.134, 0.174, -7.099], [-0.029, 8.036, -7.013], [-4.051, 7.905, -6.951], [-2.014, 8.0, -5.608], [-6.102, 8.053, -5.662], [1.86, 4.052, -5.752], [-1.953, 3.993, -5.715], [-2.007, 6.022, -4.256], [-2.007, 10.037, -4.256], [2.007, 2.007, -4.256], [2.007, 6.022, -4.256], [0.0, 6.022, -2.844], [-4.015, 6.022, -2.844], [-4.015, 10.037, -2.844], [0.0, 2.007, -2.844], [0.0, 8.029, -1.422], [-4.015, 8.029, -1.422], [0.0, 0.0, -1.422], [0.0, 4.015, -1.422], [-2.007, 8.029, 0.0], [-6.022, 8.029, 0.0], [2.007, 4.015, 0.0], [-2.007, 4.015, 0.0], [-2.007, 6.022, 1.411], [-2.007, 10.037, 1.411], [2.007, 2.007, 1.411], [2.007, 6.022, 1.411], [0.0, 6.022, 2.822], [-4.015, 6.022, 2.822], [-4.015, 10.037, 2.822], [0.0, 2.007, 2.822], [0.0, 8.029, 4.245], [-4.015, 8.029, 4.245], [0.0, 0.0, 4.245], [0.0, 4.015, 4.245], [-2.0, 7.992, 5.672], [-6.025, 8.047, 5.684], [2.002, 4.036, 5.664], [-2.006, 3.996, 5.688], [-2.018, 10.015, 7.032], [1.955, 2.054, 7.074], [-1.93, 5.992, 7.103], [2.001, 6.01, 7.114], [-3.996, 5.944, 8.412], [-4.047, 10.098, 8.427], [-0.036, 2.083, 8.565], [0.057, 5.875, 8.62], [-4.12, 8.008, 9.688], [-0.014, 7.962, 9.864], [0.039, 0.052, 9.898], [-0.014, 3.92, 10.248], [-2.124, 8.096, 10.953], [-5.972, 8.259, 11.267], [2.245, 3.906, 11.652], [-2.873, 4.003, 12.182], [-5.834, 6.066, 12.358], [-0.303, 3.972, 12.7], [-1.642, 1.976, 12.963], [-4.914, 9.94, 13.038], [-1.948, 7.399, 13.223], [-6.726, 8.077, 13.761], [-4.036, 5.333, 13.891], [0.165, 6.57, 14.182], [0.716, 2.313, 14.263], [2.513, 4.02, 14.345], [-1.658, 5.012, 14.357], [-4.487, 7.614, 14.408], [-2.884, 9.351, 14.463], [0.066, 4.121, 15.592], [-2.54, 6.834, 15.644], [-5.363, 9.536, 15.642], [-3.704, 11.172, 15.922], [-0.932, 8.439, 15.957], [1.685, 5.766, 15.967], [-2.618, 4.113, 16.371], [0.008, 1.45, 16.387], [-5.312, 6.786, 16.421], [-0.513, 6.216, 17.405], [-3.238, 8.894, 17.391], [2.131, 3.563, 17.402], [-2.932, 6.507, 17.971], [-5.614, 9.177, 17.956], [-0.262, 3.826, 17.933], [-4.604, 4.83, 18.265], [-7.28, 7.511, 18.242], [-1.918, 2.17, 18.268], [-2.05, 4.711, 19.244], [-4.744, 7.375, 19.25], [0.624, 2.03, 19.236], [0.292, 7.055, 19.579], [-2.39, 9.727, 19.576], [2.976, 4.379, 19.58], [-2.116, 7.338, 20.112], [-4.772, 10.014, 20.094], [0.579, 4.653, 20.091], [-4.106, 5.318, 21.052], [-6.791, 8.006, 21.062], [-1.434, 2.656, 21.053], [-1.725, 5.041, 21.59], [-4.389, 7.725, 21.571], [0.966, 2.374, 21.564], [-0.06, 6.698, 21.902], [-2.718, 9.397, 21.92], [2.632, 4.039, 21.911], [-2.61, 6.847, 22.908], [-5.256, 9.533, 22.875], [0.079, 4.153, 22.903], [-0.926, 8.518, 23.193], [-3.604, 11.186, 23.242], [1.752, 5.828, 23.196], [-2.562, 4.184, 23.769], [-5.237, 6.932, 23.753], [0.152, 1.527, 23.75]]}, "structure_relaxed_in_r2scan": {"lattice_angstrom": [[4.015, 4.015, 0.0], [-8.029, 8.029, 0.0], [4.397, -0.861, 38.402]], "species": ["Rh", "Rh", "Rh", "Si", "Si", "Si", "Rh", "Rh", "Rh", "Si", "Rh", "Rh", "Si", "Si", "Rh", "Rh", "Rh", "Al", "Al", "Al", "Rh", "Al", "Rh", "As", "As", "As", "As", "Ga", "Ga", "Ga", "Ga", "As", "As", "As", "As", "Al", "Al", "Al", "Al", "As", "As", "As", "As", "Ga", "Ga", "Ga", "Ga", "As", "As", "As", "As", "Al", "Al", "Al", "Al", "As", "As", "As", "As", "Ga", "Ga", "Ga", "Ga", "As", "As", "As", "As", "Al", "Al", "Al", "Al", "As", "As", "As", "As", "Ga", "Ga", "Ga", "Ga", "As", "As", "As", "As", "Al", "Rh", "Al", "Al", "Al", "Rh", "Rh", "Rh", "Si", "Rh", "Si", "Si", "Rh", "Rh", "Rh", "Rh", "Si", "Si", "Si", "Rh", "Rh", "Rh", "Rh", "Rh", "Rh", "Si", "Si", "Si", "Rh", "Rh", "Rh", "Rh", "Rh", "Rh", "Si", "Si", "Si", "Rh", "Rh", "Rh", "Rh", "Rh", "Rh", "Si", "Si", "Si", "Rh", "Rh", "Rh", "Rh", "Rh", "Rh", "Si", "Si", "Si", "Rh", "Rh", "Rh"], "cartesian_positions_angstrom": [[-5.009, 6.987, -13.685], [-2.261, 4.327, -13.73], [0.325, 1.714, -13.582], [1.984, 5.958, -13.239], [-7.391, 7.416, -13.109], [-4.637, 4.63, -13.172], [-5.013, 9.778, -12.848], [-2.222, 6.906, -12.818], [0.291, 4.408, -12.695], [-4.148, 7.862, -11.768], [-2.436, 9.529, -11.747], [0.441, 7.023, -11.683], [1.182, 2.613, -11.538], [-1.657, 4.796, -11.465], [2.812, 4.388, -11.427], [-6.475, 8.27, -10.998], [-3.772, 5.658, -10.852], [-4.405, 10.381, -10.388], [-1.669, 7.538, -10.378], [-1.847, 2.466, -10.106], [0.091, 3.881, -9.814], [-5.725, 6.375, -9.453], [-3.913, 8.086, -9.471], [0.222, 1.365, -9.301], [0.024, 6.32, -8.94], [-3.196, 5.869, -8.426], [-3.582, 10.06, -7.974], [-0.108, 4.073, -7.364], [-0.148, 0.173, -7.08], [-0.052, 8.046, -7.073], [-4.058, 7.862, -6.934], [-2.009, 7.997, -5.604], [-6.117, 8.051, -5.655], [1.848, 4.046, -5.735], [-1.995, 3.988, -5.713], [-2.007, 6.022, -4.256], [-2.007, 10.037, -4.256], [2.007, 2.007, -4.256], [2.007, 6.022, -4.256], [0.0, 6.022, -2.844], [-4.015, 6.022, -2.844], [-4.015, 10.037, -2.844], [0.0, 2.007, -2.844], [0.0, 8.029, -1.422], [-4.015, 8.029, -1.422], [0.0, 0.0, -1.422], [0.0, 4.015, -1.422], [-2.007, 8.029, 0.0], [-6.022, 8.029, 0.0], [2.007, 4.015, 0.0], [-2.007, 4.015, 0.0], [-2.007, 6.022, 1.411], [-2.007, 10.037, 1.411], [2.007, 2.007, 1.411], [2.007, 6.022, 1.411], [0.0, 6.022, 2.822], [-4.015, 6.022, 2.822], [-4.015, 10.037, 2.822], [0.0, 2.007, 2.822], [0.0, 8.029, 4.245], [-4.015, 8.029, 4.245], [0.0, 0.0, 4.245], [0.0, 4.015, 4.245], [-2.006, 7.998, 5.664], [-6.029, 8.044, 5.678], [2.0, 4.03, 5.657], [-2.011, 3.998, 5.675], [-2.031, 10.015, 7.042], [1.941, 2.045, 7.081], [-1.958, 5.997, 7.098], [1.989, 6.01, 7.104], [-4.011, 5.945, 8.416], [-4.066, 10.099, 8.429], [-0.059, 2.077, 8.561], [0.036, 5.872, 8.588], [-4.137, 8.01, 9.7], [0.011, 7.95, 9.845], [-0.001, 0.049, 9.914], [-0.028, 3.937, 10.231], [-2.105, 8.108, 10.917], [-6.01, 8.301, 11.237], [2.227, 3.903, 11.712], [-2.861, 4.02, 12.13], [-5.826, 6.077, 12.3], [-0.329, 3.964, 12.664], [-1.696, 1.987, 13.022], [-4.859, 9.936, 13.049], [-2.077, 7.318, 13.166], [-6.688, 8.09, 13.699], [-4.02, 5.372, 13.812], [0.105, 6.635, 14.211], [0.755, 2.295, 14.27], [2.596, 4.017, 14.375], [-1.662, 5.003, 14.346], [-4.469, 7.63, 14.398], [-2.828, 9.355, 14.445], [0.089, 4.128, 15.538], [-2.542, 6.831, 15.63], [-5.336, 9.506, 15.634], [-3.668, 11.187, 15.9], [-0.892, 8.434, 15.911], [1.701, 5.78, 15.946], [-2.585, 4.123, 16.362], [0.034, 1.484, 16.386], [-5.305, 6.77, 16.396], [-0.501, 6.212, 17.37], [-3.233, 8.888, 17.383], [2.131, 3.55, 17.362], [-2.908, 6.528, 17.973], [-5.585, 9.186, 17.962], [-0.239, 3.835, 17.908], [-4.594, 4.835, 18.254], [-7.263, 7.514, 18.23], [-1.912, 2.165, 18.261], [-2.014, 4.733, 19.231], [-4.713, 7.388, 19.26], [0.651, 2.049, 19.231], [0.301, 7.063, 19.572], [-2.374, 9.734, 19.58], [2.992, 4.376, 19.56], [-2.092, 7.363, 20.126], [-4.734, 10.031, 20.102], [0.609, 4.671, 20.093], [-4.078, 5.332, 21.048], [-6.772, 8.017, 21.06], [-1.423, 2.677, 21.044], [-1.723, 5.044, 21.603], [-4.376, 7.711, 21.602], [0.971, 2.383, 21.559], [-0.047, 6.719, 21.91], [-2.687, 9.425, 21.949], [2.661, 4.056, 21.908], [-2.611, 6.838, 22.944], [-5.257, 9.522, 22.857], [0.084, 4.156, 22.894], [-0.904, 8.527, 23.202], [-3.595, 11.199, 23.289], [1.766, 5.84, 23.205], [-2.559, 4.158, 23.805], [-5.258, 6.949, 23.833], [0.156, 1.528, 23.759]]}}], "notes_on_the_results": {"notes": ["the search could add or remove atoms at the chemical potentials given, as if from a reservoir, and the interface energy includes what that gained; had the two crystals been their only source, with pure elements left over or the alloy's proportions shifted, the same cells would give 1.30 J/m², or less if those elements reacted in turn", "along (001) this ordered alloy is a stack of pure planes, and the search tried only three of each face's four endings, so which parent compound's layer meets the contact, and a surplus of up to a plane, may come from that limit or from only a slight preference"]}, "run_times": ["structure search with the learned potential PET-MAD (141 atoms): 802 s on 16 vCPUs (AMD EPYC).", "r²SCAN relaxation in our DFT code (141 atoms): 361 s on 16 vCPUs (AMD EPYC).", "r²SCAN single point in our DFT code (141 atoms): 675 s on 16 vCPUs (AMD EPYC)."]}